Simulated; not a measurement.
{"formula": "Zr2Pt5Si3", "space_group": "Cmc2_1", "property": "plasma frequency and Fermi velocity", "method": {"name": "r²SCAN", "program": "The DFT code and BoltzTraP2 26.3.1", "known_error": "In our tests on 28 metals, its plasma frequencies missed the measured ones by 13% in the median and were mostly too high, most of all in the magnets Fe and FeSn, at 1.7 and 2.6 times the measured."}, "notes": ["BoltzTraP2 interpolated the bands from 307 irreducible k-points. The sums over the Fermi surface are at 300 K, without spin–orbit coupling. The plasma frequency is Drude's, unscreened. All electrons are taken to have one mean free path λ, which isn't calculated. Correlations that make electrons heavier are left out."], "values": {"plasma_frequency_eV": 2.78, "rms_fermi_velocity_1e5_m_per_s": 3.58, "resistivity_times_mean_free_path_1e-16_ohm_m2": 24.2, "lowest_plasma_frequency_eV": 1.95, "highest_plasma_frequency_eV": 3.75, "resistivity_times_mean_free_path_along_best_axis_1e-16_ohm_m2": 14.1, "resistivity_times_mean_free_path_along_worst_axis_1e-16_ohm_m2": 45.4}, "structure": {"cell": {"a": 4.118, "b": 23.054, "c": 6.705}, "sites": [["Zr", "4a", 0, 0.0214, 0], ["Zr", "4a", 0, 0.3252, 0.0215], ["Pt", "4a", 0, 0.1078, 0.3138], ["Pt", "4a", 0, 0.1937, 0.8595], ["Pt", "4a", 0, 0.2258, 0.2748], ["Pt", "4a", 0, 0.3809, 0.5268], ["Pt", "4a", 0, 0.4503, 0.1928], ["Si", "4a", 0, 0.1041, 0.6795], ["Si", "4a", 0, 0.2768, 0.5822], ["Si", "4a", 0, 0.4495, 0.8087]], "relaxed_in": "r²SCAN", "starting_structure": "a calculated one from the Alexandria database"}, "ground_state": {"method": "r²SCAN", "program": "dft", "energy_above_hull_meV_per_atom": 57, "magnetic_order": "none"}, "notes_on_the_results": {"notes": ["The plasma frequency is 3.75 eV along a, 2.32 along c and 1.95 along b, with a root mean square of 2.78. On their own k-mesh, these sums have 0.37 states per eV and atom at the Fermi level.", "The resistivity times λ is 14.1 × 10⁻¹⁶ Ω m² along a, 32.5 along c and 45.4 along b, with a harmonic mean of 24.2."]}, "run_times": {"this_property": ["r²SCAN single point with band energies, 5 runs (20 atoms, 144 k-points): from 47 s (bands at 62 k-points) to 2.3 min (bands at 320 k-points) on 16 vCPUs (Intel Xeon), summing to 8.8 min.", "BoltzTraP2, band interpolation and Boltzmann transport, 3 runs (20 atoms, 10 bands): from 4 s (62 irreducible k-points) to 4 s (307 irreducible k-points) on 4 vCPUs (AMD EPYC), summing to 12 s.", "Together these used 2.4 vCPU-hours."]}}